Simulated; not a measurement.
{"formula": "K3LaGe2O7", "space_group": "P6_3/mmc", "property": "refractive index and optical absorption", "method": {"name": "r²SCAN by independent particles, moved to HSE06's gap, without excitons, local fields, phonons or spin–orbit coupling", "program": "dft", "known_error": "In our tests on 54 crystals with direct gaps over 1.2 eV, it missed the refractive index measured below the gap by 3% on average, while Abbe numbers were about a quarter too high, and absorption near the edge was often only half the measured."}, "notes": ["r²SCAN misplaces the f levels of La, so the transitions from or to them are unreliable.", "The remaining notes are on the crystal's structure and ground state.", "The gap in r²SCAN is typically 20 to 30% too narrow, by our tests."], "structure": {"cell": {"a": 6.095, "c": 15.143}, "sites": [["K", "2b", 0, 0, 0.25], ["K", "4f", "1/3", "2/3", 0.5819], ["La", "2a", 0, 0, 0], ["Ge", "4f", "1/3", "2/3", 0.1337], ["O", "2c", "1/3", "2/3", 0.25], ["O", "12k", 0.1769, 0.3538, 0.0972]], "relaxed_in": "r²SCAN", "starting_structure": "a guess, made by putting other elements into another crystal's structure, and relaxing or resizing it with learned potentials"}, "values": {"refractive_index_at_long_wavelengths": 1.63, "electronic_permittivity": 2.67, "refractive_index_at_589_nm": 1.65, "refractive_index_at_589_nm_by_polarisation": {"across c": 1.65, "along c": 1.66}, "birefringence_at_long_wavelengths": 0.004, "birefringence_at_589_nm": 0.004, "abbe_number": 45, "onset_of_direct_absorption_at_1_per_μm_eV": 5.61, "onset_above_band_gap_eV": 0.79, "onset_of_direct_absorption_at_10_per_μm_eV": 6.3, "direct_absorption_at_589_nm_per_μm": 0, "efficiency_of_an_ideal_solar_cell_0.5_μm_thick_by_direct_absorption_percent": 0.0}, "ground_state": {"method": "r²SCAN", "program": "dft", "energy_above_hull_meV_per_atom": 8, "magnetic_order": "none"}, "notes_on_the_results": {"notes": ["Every transition is moved up by 0.96 eV, which makes the least direct gap 4.83 eV, as in HSE06. That is also its band gap.", "The transition across r²SCAN's least direct gap, at Γ, is forbidden or nearly so: its Kane energy 2|p|²/m is under 0.01 eV. The first transition at that point whose mean Kane energy is 1 eV or more lies 0.79 eV higher.", "Direct absorption that is under 1 per μm, but can still matter in a thick piece, begins at the least direct gap of 4.83 eV.", "The polarisations' onsets lie close together: their spread, from where one reaches 1 per μm to where all do, is 0.04 eV.", "Up to 12 eV, the mean ε₂, smoothed by 0.1 eV, has peaks of 1.0 at 6.8 eV and 4.1 at 8.6 eV.", "The onsets share the error of HSE06's gap. In our tests on crystals other than halides to which it gave 4 to 6 eV, HSE06 missed 14 measured band gaps by 0.4 eV on average, nearly always too narrow, and 28 edges of absorption by as much, either way."]}, "run_times": {"this_property": ["HSE06 single point with band energies (26 atoms, 18 k-points, bands at 2 k-points): 18 s on 16 vCPUs (AMD EPYC).", "r²SCAN single point with independent-particle optics (26 atoms, 50 k-points, 228 bands, k·p interpolation between the k-points): 3.5 min on 4 vCPUs (Intel Xeon).", "r²SCAN single point with independent-particle optics (26 atoms, 50 k-points, 1 k-point for the optics, 75 empty bands): 43 s on 4 vCPUs (Intel Xeon).", "Together these used 22 vCPU-minutes."]}}